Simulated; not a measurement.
{"formula": "BaSr3O4", "space_group": "Pm-3m", "property": "electric field gradients and quadrupole couplings", "method": {"name": "r²SCAN", "program": "dft", "known_error": "In our tests on 74 crystals, 83 quadrupole couplings of various elements lay typically 10% from the measured ones, and within 25% four times in five, though small ones can be far off."}, "notes": ["The gradients are for atoms at rest. Vzz is the tensor's principal value of largest size. A coupling is the size of eQVzz/h, for the isotope's tabulated quadrupole moment Q (Stone, IAEA, INDC(NDS)-0833, 2021). A site's number counts its element's sites in the structure's order.", "The remaining notes are on the crystal's structure and ground state.", "The gap in r²SCAN is typically 20 to 30% too narrow, by our tests."], "caution": "The crystal's structure or ground state is in some doubt; see the notes after the results.", "structure": {"cell": {"a": 5.272}, "sites": [["Ba", "1a", 0, 0, 0], ["Sr", "3c", 0, 0.5, 0.5], ["O", "1b", 0.5, 0.5, 0.5], ["O", "3d", 0.5, 0, 0]], "relaxed_in": "r²SCAN", "starting_structure": "a calculated one from the Materials Project"}, "values": {"sites": {"Ba": {"Vzz_1e21_V_per_m2": 0.0}, "Sr": {"Vzz_1e21_V_per_m2": 0.077, "asymmetry": 0.0, "isotope": "87Sr", "quadrupole_coupling_size_MHz": 0.571, "highest_NQR_line_MHz": 0.095}, "O1": {"Vzz_1e21_V_per_m2": 0.0}, "O2": {"Vzz_1e21_V_per_m2": -3.33, "asymmetry": 0.0, "Vzz_axis": "along ⟨100⟩ (towards a neighbouring Ba)", "isotope": "17O", "quadrupole_coupling_size_MHz": 2.06, "highest_NQR_line_MHz": 0.618}}}, "ground_state": {"method": "r²SCAN", "program": "dft", "energy_above_hull_meV_per_atom": 43, "magnetic_order": "none"}, "notes_on_the_results": {"notes": ["By Löwdin's projections, O2's p orbital along the axis of Vzz holds 1.69 electrons, and the two across it 1.65 each on average. These counts move charge from anions to cations, so they compare only between sites with like neighbours, and to about 0.03 electron. In our tests an imbalance of under 0.2 electron followed the gradient poorly.", "The remaining notes are on the crystal's structure and ground state.", "Another structure of this formula, one from Alexandria in space group Cmmm, lies 17 meV per atom below the crystal."]}, "run_times": {"this_property": ["r²SCAN single point with electric field gradients (8 atoms, 256 k-points): 5 s on 4 vCPUs (AMD EPYC).", "r²SCAN single point (8 atoms, 256 k-points): 4 s on 4 vCPUs (AMD EPYC).", "Together these used 36 vCPU-seconds."]}}